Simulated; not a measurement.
{"formula": "ZnSe", "space_group": "F-43m", "property": "a dopant's or impurity's charge states, levels and formation energy", "of": {"defect": "H on Se's site"}, "series": ["Guests on Se's site in ZnSe (F-43m)", "H on Se's site in different crystals"], "results": {"r²SCAN": {"method": {"name": "r²SCAN supercell at one k-point, searched from several starting structures in PBEsol, corrected for its size, and set against HSE06's band edges, with the energies of the states that are stable or nearly so from a larger supercell of 128 atoms", "program": "VASP 6.6.1 for the supercells and the alignment of the band edges, and our DFT code for the host's permittivities, gap in HSE06 and competing phases, with our own scripts for the search, the relaxations and the size correction", "known_error": "As it's run here, 16 levels of single donors were 0.12 eV from measured ones on average, or 39% of their mean depth. It gave no value for 4 more, which may be the harder ones. The tests of the method as it's run here weren't blind: the calculation, and our rules for which values count, were refined after results on those cases had been seen, though nothing was fitted to them. With earlier builds and no larger supercell, a blind test missed our pass mark on 20 donors, whose depths were 0.15 eV from measured ones on average (75% of the mean depth). Formation energies were checked only for 8 interstitial 3d metals in Si, and were 0.43 eV (16%) from measured ones on average, and mostly too low.", "formation_energies": "They are VASP's, all shifted by under 0.01 eV, which is our DFT code's difference from it on single points at a charge of +1, each with its own elements. That is because VASP's PAW files here are lighter."}, "values": {"host_band_gap_in_HSE06_eV": 2.42, "stable_charges": [1, -1], "transition_levels": [{"charges": "+1/-1", "above_valence_band_eV": 1.94, "below_conduction_band_eV": 0.48}], "formation_energy_with_fermi_level_at_valence_band_top_eV": {"+1": 0.84, "-1": 4.72, "-2": 7.79}, "formation_energy_with_fermi_level_in_mid_gap_eV": 2.05, "growth_for_these_energies": {"favours_the_defect": "most", "chemical_potentials_from_elements_at_0_K_eV": {"H": -0.71, "Se": -1.7}, "in_equilibrium_with": ["H₂ gas at 1000 K and 1 bar", "elemental Zn"]}}, "bader_charges": {"method": "Bader's partition of r²SCAN's density in our DFT code, on VASP's structures and spins, in units of e. They are usually much smaller than formal charges.", "by_the_cell's_charge": {"+1": {"guest": -0.44, "atom_that_it_replaces": -0.84, "nearest_neighbours": [{"element": "Zn", "count": 2, "mean_charge": 0.85, "in_the_perfect_crystal": 0.84}]}, "−1": {"guest": -0.45, "atom_that_it_replaces": -0.84, "nearest_neighbours": [{"element": "Zn", "count": 2, "mean_charge": 0.84, "in_the_perfect_crystal": 0.84}]}}}, "second_code": {"method": "Our DFT code repeated the stable states in r²SCAN as single points on VASP's structures and spins, with its own PAW files and its own energies of the elements. It then searched each for a lower electronic state, with the spin free and the atoms held. The structures, the band edges, any change in a larger supercell and any hydrogen-like estimate are taken from the first calculation, so those aren't checked.", "levels_above_valence_band": {"(+1/−1)": {"VASP_eV": 1.94, "dft_eV": 1.95, "difference_as_percent_of_the_gap": 0.3}}, "formation_energy_from_the_elements_in_mid_gap": {"VASP_eV": 3.05, "dft_eV": 3.04, "difference_as_percent": 0.0}, "search_by_charge": {"+1": "It found no state more than 0.05 eV lower.", "−1": "It found no state more than 0.05 eV lower."}}}, "HSE06": {"method": {"name": "HSE06 supercell at one k-point, with the atoms relaxed from where r²SCAN left them after a search in PBEsol, and corrected for its size, with r²SCAN's changes of energy in a larger supercell of 128 atoms", "program": "Our DFT code, after the semilocal runs in VASP 6.6.1, with our own scripts for the search, the relaxations and the size correction", "known_error": "As it's run here, 19 levels of single donors were 0.10 eV from measured ones on average, or 32% of their mean depth. It gave no value for 1 more, which may be the harder ones. The tests of the method as it's run here weren't blind: the calculation, and our rules for which values count, were refined after results on those cases had been seen, though nothing was fitted to them. With an earlier build of VASP, no larger supercell and the atoms held, a blind test missed our pass mark on 20 donors, whose depths were 0.13 eV from measured ones on average (59% of the mean depth)."}, "values": {"host_band_gap_eV": 2.42, "stable_charges": [1, -1], "transition_levels": [{"charges": "+1/-1", "above_valence_band_eV": 2.04, "below_conduction_band_eV": 0.38}]}}, "DD-RSH-CAM": {"method": {"name": "DD-RSH-CAM supercell at one k-point, with the atoms relaxed from where r²SCAN left them after a search in PBEsol, and corrected for its size, with r²SCAN's changes of energy in a larger supercell of 128 atoms", "program": "Our DFT code, after the semilocal runs in VASP 6.6.1, with our own scripts for the search, the relaxations and the size correction", "known_error": "As it's run here, 20 levels of single donors were 0.15 eV from measured ones on average, or 50% of their mean depth, and mostly too deep. The tests of the method as it's run here weren't blind: the calculation, and our rules for which values count, were refined after results on those cases had been seen, though nothing was fitted to them. With an earlier build of VASP, no larger supercell and the atoms held, a blind test missed our pass mark on 17 donors, whose depths were 0.19 eV from measured ones on average (79% of the mean depth)."}, "values": {"host_band_gap_eV": 3.08, "stable_charges": [1, -1], "transition_levels": [{"charges": "+1/-1", "above_valence_band_eV": 2.36, "below_conduction_band_eV": 0.72}]}}}, "agreement": "The functionals r²SCAN, HSE06 and DD-RSH-CAM agree that this defect can turn positive (a donor level) or negative (an acceptor level), and that it is stable at a charge of +1 and −1. A level counts here however deep it is, and needn't dope the crystal. The one level that can be compared is (+1/−1): r²SCAN, HSE06 and DD-RSH-CAM put it 80%, 84% and 77% of the way up their gaps, and differ by 7% of the gap. These results aren't independent: the hybrids start from r²SCAN's structures and spins, or from each other's, and try no other charge, and r²SCAN takes HSE06's band edges.", "formation_energy_from_the_elements_in_mid_gap": {"about": "The guest comes from its element at 0 K, and any atom that it replaces returns to its own, so no compound limits their chemical potentials. The Fermi level is in the middle of HSE06's gap, and each method has its own lowest charge there. The elements have r²SCAN's structures and magnetic orders in each method, but for weak moments and moves worth under 0.05 eV, and any change that r²SCAN found in a larger supercell is added in each. Unless it's noted otherwise, the r²SCAN and rev-vdW-DF2 values are VASP's, shifted by our DFT code's difference from it on single points in r²SCAN. The HSE06 value comes from the same code and supercells as its levels, with no dispersion forces. The rev-vdW-DF2 value comes from single points in VASP on r²SCAN's structures and spins, at each charge within 0.5 eV of the lowest in r²SCAN. HSE06's and rev-vdW-DF2's formation energies haven't been checked against measurements.", "r²SCAN": {"program": "VASP, shifted towards our DFT code", "charge": 1, "energy_eV": 3.04}, "HSE06": {"program": "our DFT code", "charge": 1, "energy_eV": 2.91, "by_charge_with_fermi_level_at_valence_band_top_eV": {"+1": 1.7, "−1": 5.78}}, "rev-vdW-DF2": {"program": "VASP, shifted towards our DFT code", "charge": 1, "energy_eV": 2.78}, "agreement": {"on_the_sign": "they agree", "spread_eV": 0.26, "spread_as_percent_of_the_mean_size": 9}}, "explaining_quantities": {"about": "These are for the first supercell, and the charges that came out stable, except those whose energy is only an estimate. Each functional relaxes from the last one's structure, and stops once it's predicted to gain under 8 meV more (16 in r²SCAN, after its first step), so distances may be a few hundredths of an Å off its own minimum, or still the last one's. One k-point can split bonds that should be equal, by as much as 6% for a soft centre in a narrow gap, and so a splitting of that size doesn't show a real distortion. A guest's move off its site may be false too. Orbitals are Kohn–Sham ones at the supercell's one k-point, which misses the band edges, and count from that functional's own valence-band top with no correction for the cell's charge, so they aren't transition levels. The nearest atoms needn't all be bonded.", "host_band_edges_on_r²SCAN's_structure_with_the_mean_potentials_aligned": {"r²SCAN": {"valence_band_top_eV": 0.0, "conduction_band_bottom_eV": 1.86}, "HSE06": {"valence_band_top_eV": -0.34, "conduction_band_bottom_eV": 2.08}}, "host_static_permittivity_in_r²SCAN_principal_values": [9.5, 9.5, 9.5], "r²SCAN": {"moments_and_shares": "within VASP's atomic spheres", "nearest_atoms_of_the_replaced_atom_Å": {"Zn": [2.45, 2.45, 2.46, 2.46]}, "by_charge": {"+1": {"no_atom_moved_in_this_functional": true, "nearest_atoms_Å": {"Zn": [1.76, 1.82], "Se": [3.41, 3.42]}, "guest_off_its_site_Å": 0.86, "largest_move_of_a_host_atom_Å": 0.61, "the_cell's_moment_μB": 0, "highest_filled_orbital": {"eV": -0.17, "percent_on_the_guest": 0}, "lowest_empty_orbital": {"eV": 2.78, "percent_on_the_guest": 1}}, "-1": {"no_atom_moved_in_this_functional": true, "nearest_atoms_Å": {"Zn": [1.73, 1.74, 3.07, 3.08]}, "guest_off_its_site_Å": 1.27, "largest_move_of_a_host_atom_Å": 0.79, "the_cell's_moment_μB": 0, "highest_filled_orbital": {"eV": 0.59, "percent_on_the_guest": 4}, "lowest_empty_orbital": {"eV": 2.48, "percent_on_the_guest": 1}}}}, "HSE06": {"moments_and_shares": "Hirshfeld's and Voronoi's, in our DFT code", "nearest_atoms_of_the_replaced_atom_Å": {"Zn": [2.45, 2.45, 2.46, 2.46]}, "by_charge": {"+1": {"nearest_atoms_Å": {"Zn": [1.81, 1.81], "Se": [3.45, 3.45]}, "guest_off_its_site_Å": 0.8, "largest_move_of_a_host_atom_Å": 0.57, "the_cell's_moment_μB": 0, "highest_filled_orbital": {"eV": -0.21, "percent_on_the_guest": 0}, "lowest_empty_orbital": {"eV": 3.38, "percent_on_the_guest": 4}}, "-1": {"no_atom_moved_in_this_functional": true, "nearest_atoms_Å": {"Zn": [1.73, 1.74, 3.07, 3.08]}, "guest_off_its_site_Å": 1.27, "largest_move_of_a_host_atom_Å": 0.79, "the_cell's_moment_μB": 0, "highest_filled_orbital": {"eV": 0.74, "percent_on_the_guest": 7}, "lowest_empty_orbital": {"eV": 3.1, "percent_on_the_guest": 7}}}}, "DD-RSH-CAM": {"moments_and_shares": "Hirshfeld's and Voronoi's, in our DFT code", "nearest_atoms_of_the_replaced_atom_Å": {"Zn": [2.45, 2.45, 2.46, 2.46]}, "by_charge": {"+1": {"nearest_atoms_Å": {"Zn": [1.81, 1.82, 3.47], "Se": [3.48]}, "guest_off_its_site_Å": 0.75, "largest_move_of_a_host_atom_Å": 0.54, "the_cell's_moment_μB": 0, "highest_filled_orbital": {"eV": -0.22, "percent_on_the_guest": 0}, "lowest_empty_orbital": {"eV": 3.97, "percent_on_the_guest": 7}}, "-1": {"nearest_atoms_Å": {"Zn": [1.72, 1.73, 3.05, 3.06]}, "guest_off_its_site_Å": 1.31, "largest_move_of_a_host_atom_Å": 0.74, "the_cell's_moment_μB": 0, "highest_filled_orbital": {"eV": 1.0, "percent_on_the_guest": 8}, "lowest_empty_orbital": {"eV": 3.67, "percent_on_the_guest": 7}}}}}, "structure": {"host": {"relaxed_in": "r²SCAN", "relaxed_by": "our DFT code", "cell": {"a": 5.667}, "sites": [["Zn", "4a", 0, 0, 0], ["Se", "4c", 0.25, 0.25, 0.25]], "starting_structure": "a measured one from the Crystallography Open Database"}, "defect_in_r²SCAN": {"supercell_vectors_Å": [[-8.5, 0.0, 8.5], [0.0, 8.5, 8.5], [-8.5, 8.5, 0.0]], "the_16_nearest_atoms_from_the_guest_by_charge_Å": {"+1": [["Zn", 1.19, 0.6, -1.16], ["Zn", -1.2, 0.61, 1.22], ["Se", -0.02, 1.98, -2.78], ["Se", -2.79, 1.98, -0.01], ["Se", 2.82, 1.97, 0.06], ["Se", 0.05, 1.97, 2.83], ["Zn", -1.74, -2.63, -1.73], ["Zn", 1.77, -2.62, 1.78], ["Se", 2.73, -0.78, -2.69], ["Se", -2.71, -0.78, 2.75], ["Zn", -1.43, 3.46, -1.43], ["Zn", 1.46, 3.46, 1.47], ["Se", -2.83, -0.82, -2.83], ["Se", 2.87, -0.83, 2.88], ["Zn", -1.38, 0.59, -4.25], ["Zn", -4.26, 0.58, -1.37]], "-1": [["Zn", 1.2, -0.34, 1.2], ["Zn", -1.21, -0.3, -1.21], ["Zn", -0.91, 2.81, 0.81], ["Zn", 0.84, 2.81, -0.94], ["Se", -0.08, -1.61, 2.84], ["Se", 2.84, -1.61, -0.08], ["Se", -2.88, -1.59, 0.02], ["Se", 0.02, -1.6, -2.88], ["Zn", -1.49, -3.04, 1.43], ["Zn", 1.43, -3.04, -1.49], ["Se", 2.69, 1.16, 2.68], ["Se", -2.74, 1.16, -2.74], ["Se", 2.65, 1.42, -2.73], ["Se", -2.73, 1.42, 2.65], ["Se", -0.03, -4.4, -0.03], ["Zn", 4.14, -0.06, -1.51]]}}}, "notes": {"on all the methods": ["Charges from +1 to −3 were calculated, in a supercell of 54 atoms whose images lie 12.0 Å apart. There, at one mean-value k-point, away from Γ, VASP relaxed 53 defect structures with PBEsol, and then, with r²SCAN, the best at each charge that the defect held. A relaxation stops, often at its first step in the second functional, once it is predicted to gain under 4 meV more in the first or 8 meV in the second (16 after its first step), and that gain is counted. One that runs out of steps may have up to 50 meV left. The size correction (after Kumagai and Oba) uses a static permittivity of 9.5. Of the structures in PBEsol, 24 began from random distortions, at charges of +1 and −1. Where PBEsol left other forms near the best there, the lowest few were relaxed in r²SCAN too. Last, nine in PBEsol began from the best structure of a nearby charge. That stage found no clearly lower state that is counted.", "Only the nearest neighbours are listed, so longer bonds may be left out.", "Every value leaves out spin–orbit coupling, which in r²SCAN narrows the host's gap by 0.12 eV (7%).", "The host was relaxed with its symmetry kept. On a coarser k-mesh that both codes took, VASP's gap with the supercell's PAW files differs from our DFT code's in HSE06 by −0.020 eV (−0.8%), and in DD-RSH-CAM by −0.033 eV (−1.1%).", "DD-RSH-CAM's share of exact exchange comes from the electronic permittivity in r²SCAN, and wasn't made self-consistent. Fitted to the screening in the random-phase approximation on r²SCAN's bands, its inverse range is 1.23 Å⁻¹.", "The search can still miss a lower structure. In 91 settled defects of a random sample, twelve further random starting structures at each charge that they held lowered the least energy at some Fermi level by over 0.1 eV in 11, in r²SCAN's first supercell. The median of those falls was 0.4 eV (17% of the gap), and the largest 1.9 eV. Counting unstable charges too, 27 of 424 states fell by over 0.1 eV. This record's values include no such further random structures.", "To scale any error here, 0.1 eV is 4.1% of this crystal's gap in HSE06. The tests and other runs of ours that the methods' notes cite mostly used earlier builds of the programs."], "on r²SCAN": ["Aligned by the mean electrostatic potential, HSE06's valence-band top lies 0.34 eV below r²SCAN's, and its conduction-band bottom 0.22 eV above r²SCAN's, whose gap is 1.86 eV with the supercell's settings. Unless it is said below, a deep level stays put while those edges move, so its depth changes by that edge's shift.", "With r²SCAN, VASP also relaxed the states that are stable or nearly so in a larger supercell, of 128 atoms whose images lie 16.0 Å apart, and corrected them likewise. That changed their energies by +0.01 eV at +1, 0.00 eV at 0, +0.10 eV at 0 with the electron trapped and −0.02 eV at −1. The results include those changes, while the structures are the first cell's. Any other charge takes the change of the nearest one that was repeated without a trapped carrier. Counting from the valence-band top, the first cell alone gave (+1/−1) at 1.95 eV.", "The level (+1/−1) takes more than one electron at once (negative U), and there the charge 0 lies 0.41 eV higher with its electron self-trapped (and its self-interaction taken out).", "At a charge of +1, it has 2 Zn at 1.76 to 1.82 Å, where Se had 4 Zn at 2.45 Å (of which 2 Zn are now 3.60 to 3.63 Å away), and lies 0.9 Å off the site. At a charge of −1, it has 2 Zn at 1.73 Å, where Se had 4 Zn at 2.45 Å (of which 2 Zn are now 3.07 Å away), and lies 1.3 Å off the site, and 2 Zn atoms have moved 0.8 Å towards the defect's site.", "These further numbers aren't settled. The distortion that traps the electron costs 1.04 eV, so that its light would peak at 1.31 eV.", "With the Fermi level at the valence-band top, the formation energy is 3.18 eV at a charge of 0 and 10.67 eV at −3. By these runs those charges are never stable, and in a larger cell the defect may not keep −3.", "H₂ is taken as no richer than at 1000 K and 1 bar, and all else is at 0 K.", "HSE06 often makes so wide a gap too narrow, by a few tenths of an eV or, in the widest, by over 2 eV, so levels may lie further from one edge or both than is given, and one just inside the true gap may be missed. The edges' error also passes into the formation energies of charged states, and of those with a shallow or localised carrier.", "The chemical potentials rest on energies at 0 K in r²SCAN, by our DFT code, of the elements, the host and any competing phases, each relaxed within its symmetry and searched for lower magnetic states in small cells. Those phases were picked from lists of known and predicted crystals by earlier calculations and learned potentials' estimates, so one may have been missed. Unmeasured cells that seem to be only the host with a little of the guest weren't counted."], "on HSE06": ["Our DFT code then relaxed the perfect cell and six of the defect's structures in HSE06, on the same lattice. The perfect cell's atoms hardly moved. The valence-band top is the perfect cell's highest level, moved by HSE06's step from its k-point to the true top, and the gap of 2.4 eV is HSE06's by our DFT code.", "At each structure's end our DFT code searched for a lower electronic state, with the net spin free. The atoms were held in that search, so it can miss a state that is lower only once they have moved. For the states that count it found none more than 0.03 eV lower.", "With r²SCAN, VASP also relaxed the states that are stable or nearly so in a larger supercell, of 128 atoms whose images lie 16.0 Å apart, and corrected them likewise. That changed their energies by +0.01 eV at +1, +0.10 eV at 0 and −0.02 eV at −1. HSE06 wasn't run in that cell, and its energies at those charges are given the same changes. Any other charge takes the change of the nearest one that was repeated without a trapped carrier. Where its own electron is spread and not trapped, that state takes the change of the one without it.", "As the Fermi level rises through the gap, the defect's charge goes from +1 to −1. (+1/−1) lies 2.04 eV above the valence-band top and 0.38 eV below the conduction-band bottom. It takes more than one electron at once (negative U), and there the charge 0 lies 0.36 eV higher by a hydrogen-like estimate.", "Counting from the valence-band top, the study from r²SCAN's energies, in the same gap, has (+1/−1) at 1.94 eV.", "At a charge of +1, it has 2 Zn at 1.81 Å, where Se had 4 Zn at 2.45 Å (of which 2 Zn are now 3.54 Å away), and lies 0.8 Å off the site. At a charge of −1, it has 2 Zn at 1.73 Å, where Se had 4 Zn at 2.45 Å (of which 2 Zn are now 3.07 Å away), and lies 1.3 Å off the site, and 2 Zn atoms have moved 0.8 Å towards the defect's site.", "The defect's own relaxation in HSE06 gained 0.01 eV at +1, 0.01 eV at 0, 0.00 eV at −1, 0.01 eV at −2 and 0.02 eV at −3.", "HSE06 often makes so wide a gap too narrow, by a few tenths of an eV or, in the widest, by over 2 eV, so levels may lie further from one edge or both than is given, and one just inside the true gap may be missed."], "on DD-RSH-CAM": ["Our DFT code then relaxed the perfect cell and six of the defect's structures in DD-RSH-CAM, on the same lattice. The perfect cell's atoms hardly moved. The valence-band top is the perfect cell's highest level, moved by DD-RSH-CAM's step from its k-point to the true top, and the gap of 3.1 eV is DD-RSH-CAM's by our DFT code. DD-RSH-CAM's share of exact exchange falls from 100% at short range to 16% at long range, which is the inverse of the crystal's electronic permittivity, and is half way between at 0.4 Å.", "At each structure's end our DFT code searched for a lower electronic state, with the net spin free. The atoms were held in that search, so it can miss a state that is lower only once they have moved. For the states that count it found none more than 0.03 eV lower.", "With r²SCAN, VASP also relaxed the states that are stable or nearly so in a larger supercell, of 128 atoms whose images lie 16.0 Å apart, and corrected them likewise. That changed their energies by +0.01 eV at +1, +0.10 eV at 0 and −0.02 eV at −1. DD-RSH-CAM wasn't run in that cell, and its energies at those charges are given the same changes. Any other charge takes the change of the nearest one that was repeated without a trapped carrier. Where its own electron is spread and not trapped, that state takes the change of the one without it.", "As the Fermi level rises through the gap, the defect's charge goes from +1 to −1. (+1/−1) lies 2.36 eV above the valence-band top and 0.72 eV below the conduction-band bottom. It takes more than one electron at once (negative U), and there the charge 0 lies 0.49 eV higher.", "Counting from the valence-band top, the study from r²SCAN's energies, in HSE06's gap of 2.4 eV, has (+1/−1) at 1.94 eV. That puts (+1/−1) 0.48 eV below HSE06's conduction-band bottom.", "At a charge of +1, it has 2 Zn at 1.82 Å, where Se had 4 Zn at 2.45 Å (of which 2 Zn are now 3.47 Å away), and lies 0.8 Å off the site. At a charge of −1, it has 2 Zn at 1.72 Å, where Se had 4 Zn at 2.45 Å (of which 2 Zn are now 3.05 Å away), and lies 1.3 Å off the site, and 2 Zn atoms have moved 0.7 Å towards the defect's site.", "The defect's own relaxation in DD-RSH-CAM gained 0.03 eV at +1, 0.02 eV at 0, 0.03 eV at −1, 0.05 eV at −2 and 0.07 eV at −3.", "The following capture's numbers are only for information, and aren't settled, since one of its two states isn't counted as stable. At a charge of −1 the defect can capture a hole from the valence-band top, which frees 1.87 eV. The atoms then move, by 10.1 amu^½ Å in mass-weighted distance, and give 0.70 eV to phonons, so the emission peaks at 1.17 eV. Of that relaxation, 0.09 eV is the correction for the cell's size, mostly for the ions' polarisation beyond it. The motion and its forces are only those within the cell. By the forces that set off that motion, the phonons' mean energy is 36 meV, and so the Huang–Rhys factor is 19. That makes the band 0.38 eV wide at half its height in the cold, and 0.48 eV at 300 K. The two states' parabolas cross 0.49 eV up, which is the classical barrier to capture without light. Any error in DD-RSH-CAM's gap passes into these energies. The two charges' structures weren't found in matching places and orientations, and copies that are alike in the crystal can differ in energy in this supercell at its one k-point. So the final state was relaxed again from its copy nearest the initial structure, and ended 0.12 eV higher. The relaxation above is to the state as first found, and is unsure by at least that difference, which is 17% of it. This capture is at the level (0/−1), 1.87 eV above the valence-band top and 1.21 eV below the conduction-band bottom. That isn't among the levels above, since the state at a charge of 0 misses being stable by 0.49 eV where it comes nearest. In that state, with one unpaired electron and 37% of the atoms' spin on one Zn, it has 2 Zn at 1.72 to 1.79 Å, where Se had 4 Zn at 2.45 Å (of which 2 Zn are now 2.89 to 3.37 Å away), and lies 0.9 Å off the site."]}, "run_times": ["HSE06 single point, with a search for lower states, in our DFT code (54 atoms): 17 s on one H200.", "HSE06 relaxation, with a search for lower states, in our DFT code (54 atoms): 16 s on one H200.", "HSE06 band edges of the host in our DFT code (2 atoms): 8 s on 16 vCPUs (AMD EPYC).", "HSE06 relaxation, with a search for lower states, in our DFT code, 6 runs (54 atoms): 458 to 2,106 s each on 8 vCPUs (AMD EPYC, Intel Xeon).", "DD-RSH-CAM single point, with a search for lower states, in our DFT code (54 atoms): 24 s on one H200.", "DD-RSH-CAM relaxation, with a search for lower states, in our DFT code (54 atoms): 15 s on one H100.", "DD-RSH-CAM band edges of the host in our DFT code (2 atoms): 11 s on 16 vCPUs (AMD EPYC).", "DD-RSH-CAM relaxation, with a search for lower states, in our DFT code, 7 runs (54 atoms): 544 to 3,377 s each on 8 vCPUs (AMD EPYC, Intel Xeon).", "DD-RSH-CAM single point, with a search for lower states, in our DFT code (54 atoms): 1,328 s on 8 vCPUs (Intel Xeon).", "HSE06 single point of a reference in our DFT code, 2 runs (2 to 3 atoms): 5 to 26 s each on 8 vCPUs (AMD EPYC).", "r²SCAN single point, with a search for lower states, in our DFT code, 3 runs (54 atoms): 44 to 214 s each on 8 vCPUs (AMD EPYC, Intel Xeon).", "r²SCAN single point of a reference in our DFT code, 2 runs (2 to 3 atoms): 4 s each on 8 vCPUs (AMD EPYC)."]}